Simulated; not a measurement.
{"formula": "Zn4Se3S", "space_group": "P-43m", "property": "point defect", "of": {"defect": "S vacancy"}, "method": {"name": "HSE06 supercell at one k-point, with the atoms relaxed from where r²SCAN left them after a search in PBEsol, and corrected for its size, with r²SCAN's changes of energy in a larger supercell of 96 atoms", "program": "VASP 6.6.1, with our DFT code for the band gap and the permittivities, and pydefect 0.10.1 for the correction", "known_error": "Seven anion vacancies' levels were 0.5 eV from measured ones on average; those tests had no larger supercell and no relaxation in the hybrid."}, "notes": ["The remaining notes are on the crystal's structure and ground state.", "The gap in r²SCAN is typically 20 to 30% too narrow, by our tests."], "caution": "Some of these results are doubtful; see the notes after them.", "structure": {"cell": {"a": 5.597}, "sites": [["Zn", "4e", 0.2436, 0.2436, 0.2436], ["Se", "3c", 0, 0.5, 0.5], ["S", "1a", 0, 0, 0]], "relaxed_in": "r²SCAN", "starting_structure": "an ordered model of a disordered alloy, made by putting other elements into a structure from the Materials Project or the Crystallography Open Database and relaxing it with the learned potential PET-OMat"}, "values": {"host_band_gap_eV": 2.58, "stable_charges": [2, 0, -2], "further_charges_may_be_stable": true, "transition_levels": [{"charges": "+2/0", "above_valence_band_eV": 1.56, "below_conduction_band_eV": 1.03}, {"charges": "0/-2", "above_valence_band_eV": 2.52, "below_conduction_band_eV": 0.06}]}, "ground_state": {"method": "r²SCAN", "program": "our DFT code", "energy_above_hull_meV_per_atom": 7, "magnetic_order": "none"}, "notes_on_the_results": {"notes": ["Charges from +2 to −4 were calculated, in a supercell of 48 atoms whose images lie 9.7 Å apart. There, at one mean-value k-point, away from Γ, VASP relaxed 19 defect structures with PBEsol, and then, with r²SCAN, the best at each charge that the defect held. A relaxation stops, often at its first step in the second functional, once it is predicted to gain under 4 meV more in the first or 8 meV in the second, and that gain is counted. One that runs out of steps may have up to 50 meV left. The size correction (after Kumagai and Oba) uses a static permittivity of 9.3.", "VASP then relaxed the perfect cell and seven of the defect's structures in HSE06, on the same lattice. The perfect cell's atoms hardly moved. The valence-band top is the perfect cell's highest level, moved by r²SCAN's step from its k-point to the true top, and the gap of 2.6 eV is HSE06's by our DFT code.", "With r²SCAN, VASP also relaxed the states that are stable or nearly so in a larger supercell, of 96 atoms whose images lie 13.7 Å apart, and corrected them likewise. That changed their energies by +0.01 eV at +2, −0.02 eV at +1, −0.04 eV at 0, −0.01 eV at −1 and +0.07 eV at −2. HSE06 wasn't run in that cell, and its energies at those charges are given the same changes.", "As the Fermi level rises through the gap, the defect's charge goes from +2 to 0, then −2. (+2/0) lies 1.56 eV above the valence-band top and 1.03 eV below the conduction-band bottom. It takes more than one electron at once (negative U), and there the charge +1 lies 0.48 eV higher. (0/−2) lies 2.52 eV above the valence-band top and 0.06 eV below the conduction-band bottom. It takes more than one electron at once, but there the charge −1 lies 0.06 eV higher, so near that a negative U isn't shown.", "Counting from the valence-band top, the study from r²SCAN's energies, in the same gap, has (+2/0) at 1.49 eV; (0/−2) at 2.40 eV.", "At a charge of +2, its 4 nearest Zn (at first 2.36 Å away) move about 0.7 Å outwards. At a charge of 0, its 4 nearest Zn (at first 2.36 Å away) move by up to 0.5 Å outwards and 0.6 Å inwards. At a charge of −2, its 4 nearest Zn (at first 2.36 Å away) move about 0.45 Å inwards.", "The defect's own relaxation in HSE06 gained 0.01 eV at +2, 0.01 eV at +1, 0.01 eV at 0, 0.01 eV at −1, 0.01 eV at −2, 0.01 eV at −3 and 0.01 eV at −4.", "The following capture's numbers are only for information, and aren't settled, since one of its two states isn't counted as stable. At a charge of +1 the defect can capture an electron from the conduction-band bottom, which frees 1.51 eV. The atoms then move, by 7.9 amu^½ Å in mass-weighted distance, and give 1.25 eV to phonons, so the emission peaks at 0.26 eV. Of that relaxation, 0.10 eV is the correction for the cell's size, mostly for the ions' polarisation beyond it. The motion and its forces are only those within the cell. By the forces that set off that motion, the phonons' mean energy is 12 meV, and so the Huang–Rhys factor is 100. That makes the band 0.29 eV wide at half its height in the cold, and 0.60 eV at 300 K. The two states' parabolas cross 0.01 eV up, which is the classical barrier to capture without light. Any error in HSE06's gap passes into these energies. This capture is at the level (+1/0), 1.07 eV above the valence-band top and 1.51 eV below the conduction-band bottom. That isn't among the levels above, since the state at a charge of +1 misses being stable by 0.48 eV where it comes nearest. In that state, with one unpaired electron and 46% of the atoms' spin on two Zn, its 4 nearest Zn (at first 2.36 Å away) move by up to 0.5 Å outwards.", "That near the conduction-band bottom, and at so high a charge, (0/−2) may not lie in the gap at all, given the error of the correction for the cell's size.", "HSE06 often makes so wide a gap too narrow, by a few tenths of an eV or, in the widest, by over 2 eV, so levels may lie further from one edge or both than is given, and one just inside the true gap may be missed."]}, "run_times": {"this_property": ["Our DFT code, r²SCAN single point (8 atoms, 54 k-points): 5 s on 4 vCPUs (AMD EPYC).", "Our DFT code, HSE06 single point (8 atoms, 54 k-points): 9 s on 16 vCPUs (AMD EPYC).", "Our DFT code, r²SCAN single point with band energies (8 atoms, 108 k-points, bands at 4 k-points): 7 s on 4 vCPUs (AMD EPYC).", "Our DFT code, r²SCAN DFPT Γ-point phonons, permittivity and Born charges with their ground state (8 atoms, 5×5×5 k-mesh, 5×5×5 k-mesh for the density and further k-points of its own for the field's response): 20 s on 16 vCPUs (AMD EPYC).", "pydefect, finite-size charge corrections, 36 runs: 2 to 3 s each on 4 vCPUs (AMD EPYC), summing to 78 s.", "Its runs, timed or not, include those on the perfect crystal, and the semilocal search for the defect's structures."]}}